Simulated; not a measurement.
{"formula": "Fe2MnSi", "space_group": "R-3m", "property": "relaxed structure and ground state", "method": {"name": "B3LYP", "program": "dft", "in_general": "The crystal is relaxed with density functional theory in a plane-wave PAW code, using B3LYP, a hybrid functional that was fitted to molecules, with a fifth of exact exchange, with spin. DFT starts from a learned potential's guess (PET-MAD or PET-OMat) where that lies near the starting structure, and from the starting structure too where the guess goes far. A few collinear magnetic orders are tried wherever a moment survives, and the relaxation keeps the starting symmetry unless such an order lowers it. All this is at 0 K, for perfectly ordered crystals, without zero-point energy, spin–orbit coupling, a Hubbard U or long-range dispersion forces. Here r²SCAN relaxes each crystal first and searches its magnetic orders. B3LYP then relaxes it again on a coarser k-mesh, and its energy is corrected to the usual mesh by the change that r²SCAN shows between the two. In HSE06, where we tested it, that leaves an error of about 2 meV per atom in an insulator, and up to 20 in a metal. Where both functionals give a crystal no moments and a gap of over 0.15 eV, and r²SCAN shows that the coarser mesh displaces its structure, that is corrected in the same way."}, "notes": ["B3LYP began from r²SCAN's result, and ran on a coarser k-mesh. Its energy is corrected to the usual mesh by the change that r²SCAN shows between the two, which in a metal leaves it uncertain by 5 to 20 meV per atom."], "caution": "Some of these results are doubtful; see the notes after them.", "values": {"volume_Å3_per_atom": 13.08, "density_g_per_cm3": 6.18, "formation_energy_eV_per_atom": 0.066, "band_gap_eV": 0.0, "magnetic_order": "ferrimagnetic", "net_spin_moment_μB_per_formula_unit": 0.28, "largest_atomic_spin_moment_μB": 3.71}, "structure": {"cell": {"a": 4.116, "c": 21.398}, "sites": [["Fe", "6c", 0, 0, 0.1215], ["Fe", "6c", 0, 0, 0.3779], ["Mn", "3a", 0, 0, 0], ["Mn", "3b", 0, 0, 0.5], ["Si", "6c", 0, 0, 0.2536]], "relaxed_in": "B3LYP", "starting_structure": "a calculated one from the Materials Project", "before_relaxation": {"space_group": "Fm-3m", "cell": {"a": 5.547}, "sites": [["Fe", "8c", 0.25, 0.25, 0.25], ["Mn", "4a", 0, 0, 0], ["Si", "4b", 0.5, 0.5, 0.5]]}}, "notes_on_the_results": {"notes": ["Relaxed Fe₂MnSi: space group R-3m, 8 atoms in the primitive cell, 13.08 Å³ per atom, 6.18 g/cm³", "The crystal began in space group Fm-3m with 4 atoms in the primitive cell, and lost some of that symmetry.", "Neighbours: Fe1 has 4 Si (3 at 2.54 and 1 at 2.83 Å), 4 Mn (3 at 2.57 and 1 at 2.60 Å) and 6 Fe (3 at 2.89 and 3 at 3.06 Å). Fe2 has 4 Si (3 at 2.49 and 1 at 2.66 Å), 4 Mn (3 at 2.56 and 1 at 2.61 Å) and 3 Fe at 2.89 Å. Mn1 has 8 Fe (6 at 2.56 and 2 at 2.60 Å) and 6 Si at 2.93 Å. Mn2 has 8 Fe (6 at 2.57 and 2 at 2.61 Å) and 6 Si at 3.02 Å. Si has 8 Fe at 2.49 to 2.83 Å and 6 Mn (3 at 2.93 and 3 at 3.02 Å).", "Formation energy: 0.066 eV per atom, from ferromagnetic bcc Fe (space group Im-3m), antiferromagnetic δ-Mn (space group Im-3m, not its usual form) and Si (space group Fd-3m).", "Magnetism: ferrimagnetic, with a net moment of 0.28 μB per formula unit (μ₀M = 0.062 T). Spins are parallel out to 2.57 Å, and opposed in all of the Fe1–Mn1 pairs at 2.60 Å and in all of the Fe2–Mn2 pairs at 2.61 Å. The moments within atomic spheres, whose radii are about 0.4 of each atom's shortest bond and so grow with it, are Fe1 2.59, Fe2 −2.43, Mn2 3.71, Mn1 −3.59 μB. r²SCAN searched the magnetic orders from 13 collinear starts, and its best with opposed spins was then relaxed in B3LYP, as were parallel spins. In B3LYP it lies 957 meV per Mn below them, give or take 80 on these k-meshes. In r²SCAN itself, the best order with opposed spins lies 50 meV per Fe or Mn atom below parallel spins.", "The d or f electrons can settle in several states. Started with a U on them, they end 29 meV per atom lower than from the usual start, before B3LYP moves any atom, and that state is given. The U itself isn't in the result. In a magnetic alloy or element, B3LYP has several states of the d orbitals, and one of lower symmetry may lie below this one. In our tests in HSE06 one did in four of eight such metals, by 0.04 to 0.21 eV per atom. Opposed spins can themselves lower the symmetry and reach such a state, so the difference between the two orders may be off by as much.", "r²SCAN had relaxed the crystal to 10.80 Å³ per atom.", "Band gap (B3LYP): none, so it is a metal."], "on_the_method": {"caveats": ["The U itself isn't in the result. In a magnetic alloy or element, B3LYP has several states of the d orbitals, and one of lower symmetry may lie below this one. In our tests in HSE06 one did in four of eight such metals, by 0.04 to 0.21 eV per atom. Opposed spins can themselves lower the symmetry and reach such a state, so the difference between the two orders may be off by as much."]}}, "run_times": {"this_calculation": ["r²SCAN single point, 20 runs: from 3 s (4 atoms, 6×6×6 k-mesh, spin-polarised) to 21 s (8 atoms, 864 k-points, spin-polarised) on 4 vCPUs, summing to 2.3 min.", "r²SCAN relaxation, 6 runs (spin-polarised): from 7 s (4 atoms, 1,024 k-points, 4 steps) to 20 s (8 atoms, 392 k-points, 9 steps) on 4 vCPUs, summing to 87 s.", "r²SCAN single point, 3 runs (8 atoms, spin-polarised): from 81 s (2,916 k-points) to 5.0 min (972 k-points) on 4 vCPUs, summing to 7.9 min.", "r²SCAN single point (8 atoms, 2,916 k-points, spin-polarised): 28 s on one H100 GPU.", "B3LYP single point, 6 runs (spin-polarised): from 68 s (4 atoms, 8×8×8 k-mesh) to 6.2 min (8 atoms, 256 k-points) on 16 vCPUs, summing to 16 min.", "B3LYP relaxation, 3 runs (spin-polarised): from 3.4 min (4 atoms, 8×8×8 k-mesh, 6 steps) to 24 min (8 atoms, 256 k-points, 10 steps) on 16 vCPUs, summing to 32 min.", "Together these used 13 vCPU-hours and 28 s of an H100."]}}